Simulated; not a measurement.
{"formula": "Ba3SnO", "space_group": "Imma", "property": "surface energy and work function", "of": {"face": "(1 0 1)", "terminations": ["Ba, with Ba2O2 at 0.12 Å beneath it as cut", "Ba2Sn2, with Ba at 2.60 Å beneath it as cut"]}, "method": {"name": "r²SCAN+rVV10 on a slab", "program": "dft", "known_error": "In our r²SCAN tests, work functions were 0.2 eV too low on average and up to 0.7 (37 faces of 16 crystals), and five elements' mean surface energies within 21% of measurement; compounds' are untested."}, "notes": ["The surface stress is rough: in our test on one face of a metal, it went from 0.8 to 1.9 N/m with the mesh and the thickness.", "The cut breaks 13.5 Ba–Sn (3.69 to 4.01 Å) and 3.4 Ba–O (2.72 Å) bonds per nm², for the two new faces together.", "The slab's two sides differ, so its energy and stress are their means, and any pair of numbers is in the order of the terminations.", "The slab is bare and stoichiometric. A learned potential (PET-OMat) chose its cut and starting positions, from which r²SCAN+rVV10 relaxed it, with its middle held. A reconstruction may have been missed, and no other thickness was tried.", "The values leave out spin–orbit coupling."], "caution": "The crystal's structure or ground state is in some doubt; see the notes after the results.", "values": {"mean_surface_energy_J_per_m2": 0.77, "work_function_eV": [2.62, 2.99], "mean_tensile_surface_stress_averaged_over_directions_N_per_m": 0.8, "outer_atoms_move_out_from_slab_middle_A": [{"Ba": 0.07}, {"Sn": -0.39, "Ba": 0.12}]}, "structure": {"cell": {"a": 7.686, "b": 10.868, "c": 7.695}, "sites": [["Ba", "4e", 0, 0.25, 0.0211], ["Ba", "8g", 0.25, 0.5106, 0.25], ["Sn", "4e", 0, 0.25, 0.5002], ["O", "4a", 0, 0, 0]], "relaxed_in": "r²SCAN+rVV10", "starting_structure": "a guess, made by putting other elements into another crystal's structure, and relaxing or resizing it with learned potentials", "slab": {"atoms": 30, "thickness_A": 16.3, "surface_cell": {"a": 7.69, "b": 7.69, "gamma": 90.0}}}, "ground_state": {"method": "r²SCAN+rVV10", "program": "dft", "energy_above_hull_meV_per_atom": 0, "magnetic_order": "none"}, "notes_on_the_results": {"notes": ["Another cut of this face gives 0.8 J/m², as the mean of its two sides.", "The remaining notes are on the crystal's structure and ground state.", "The crystal's relaxation began in space group Pnma with 20 atoms in the primitive cell, and ended within 0.03 Å of the higher symmetry of space group Imma.", "The ground state's bands, in r²SCAN+rVV10, touch or overlap only slightly, and that functional can close a real gap."]}, "run_times": {"this_property": ["The learned potential PET-OMat, first guess at the structure, which DFT may not use (10 atoms): 8 s on 4 vCPUs (AMD EPYC).", "The learned potential PET-OMat, screening and relaxations of candidate slabs, 3 runs (at most 112 atoms): from 42 s (1 face) to 5.3 min (12 faces) on 16 vCPUs, summing to 7.3 min.", "r²SCAN+rVV10 relaxation in a fixed cell, 6 runs (cell with vacuum): from 38 s (20 atoms, 25 k-points, 5 steps) to 4.3 min (60 atoms, 15 k-points, 7 steps) on 16 vCPUs (AMD EPYC), summing to 11 min.", "r²SCAN+rVV10 single point, 11 runs: from 26 s (10 atoms, 704 k-points) to 2.9 min (60 atoms, 32 k-points, cell with vacuum) on 16 vCPUs, summing to 15 min.", "r²SCAN+rVV10 single point with band energies (30 atoms, 40 k-points, bands at 17 k-points, cell with vacuum): 80 s on 16 vCPUs (AMD EPYC).", "Together these used 9.3 vCPU-hours.", "These runs were for 6 cuts of its faces together."]}}